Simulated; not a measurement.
{"formula": "Ca2AlRhO5", "space_group": "Cmc2_1", "property": "Pockels effect", "method": {"name": "r²SCAN perturbation theory for χ⁽²⁾, the Raman tensors, the Born charges and the vibrations at Γ, in a clamped cell at 0 K and at low optical frequency", "program": "The DFT code, with our own scripts for combining those by Veithen, Gonze and Ghosez's formula", "known_error": "In our tests on ten bulk crystals with gaps over 1.5 eV in r²SCAN, a main entry was typically 16% from the measured one and 0.6 to 1.3 times it, but three or four times off against films of AlN and GaN, and other entries were rougher."}, "notes": ["r is in Voigt's notation, with x, y and z along a, b and c. Symmetry gives the entries that aren't listed, and all change sign in the inverted crystal.", "Each largest value is over all polarisations of the light and directions of the field. The field's sense, which isn't given, is the one that makes r positive, and its parts' signs follow that.", "A field E changes the refractive index n by −n³rE/2.", "The remaining notes are on the crystal's structure and ground state.", "In our tests on compounds of Rh, Ir, Pd, Pt or Au with oxygen or a halogen, the gap in r²SCAN was typically 30 to 50% narrower than HSE06's, which may itself be too wide."], "values": {"largest_r_pm_per_V": 1.71, "largest_n3r_pm_per_V": 13.8, "largest_n3r_over_the_permittivity_along_the_field_pm_per_V": 1.11, "of_the_largest_r": {"light_polarised": "along c", "field": "along c", "electrons_part_pm_per_V": -0.07, "ions_part_pm_per_V": 1.78, "clamped_permittivity_along_the_field": 12.4, "vibrations_that_give_most": [{"frequency_cm-1": 294, "part_pm_per_V": 0.68, "kinetic_energy": "65% on O and 27% on Ca"}, {"frequency_cm-1": 95, "part_pm_per_V": 0.57, "kinetic_energy": "35% on Rh, 27% on O, 21% on Ca and 17% on Al"}, {"frequency_cm-1": 209, "part_pm_per_V": 0.38, "kinetic_energy": "70% on Ca and 16% on Rh"}]}, "r_pm_per_V": {"r33": 1.71, "r42": -0.87, "r13": 0.55, "r51": 0.31, "r23": -0.26}, "electrons_parts_pm_per_V": {"r33": -0.07, "r42": -0.76, "r13": 0.31, "r51": 0.42, "r23": -0.66}, "ions_parts_pm_per_V": {"r33": 1.78, "r42": -0.11, "r13": 0.24, "r51": -0.11, "r23": 0.4}, "refractive_indices_for_light_polarised": {"along a": 2.337, "along b": 2.151, "along c": 2.006}}, "structure": {"cell": {"a": 3.201, "b": 12.64, "c": 10.121}, "sites": [["Ca", "4a", 0, 0.0968, 0], ["Ca", "4a", 0, 0.1476, 0.3717], ["Al", "4a", 0, 0.47, 0.2252], ["Rh", "4a", 0, 0.2164, 0.6502], ["O", "4a", 0, 0.0559, 0.6457], ["O", "4a", 0, 0.2743, 0.0187], ["O", "4a", 0, 0.3163, 0.2735], ["O", "4a", 0, 0.3845, 0.6722], ["O", "4a", 0, 0.4938, 0.8929]], "relaxed_in": "r²SCAN", "starting_structure": "a calculated one from the Alexandria database"}, "ground_state": {"method": "r²SCAN", "program": "dft", "energy_above_hull_meV_per_atom": 33, "magnetic_order": "none"}, "notes_on_the_results": {"notes": ["The electrons' response keeps r²SCAN's own gap, which is about 2.0 eV on its k-mesh, though a mesh can miss the band edges. The cell is clamped, as above its acoustic resonances, so the part that a piezoelectric strain adds is left out.", "The product n³r is largest for about the same light and field as r.", "The ratio of n³r to the clamped permittivity along the field is largest for about the same light and field as r."]}, "run_times": {"this_property": ["r²SCAN DFPT Raman tensors and χ⁽²⁾ with their ground state (18 atoms, 147 k-points, further k-points of its own for the field's response): 76 s on 16 vCPUs (AMD EPYC).", "r²SCAN DFPT Γ-point phonons, permittivity and Born charges with their ground state (18 atoms, 96 k-points, further k-points of its own for the field's response): 38 s on 16 vCPUs (AMD EPYC).", "Together these used 30 vCPU-minutes."]}}